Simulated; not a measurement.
{"formula": "Tl4CeY3S8", "space_group": "R-3m", "property": "a calculation that gave no result", "of": {"calculation": "an absorption spectrum", "settings": {"gap": "HSE06", "wavelength": 589, "thickness": 500}}, "method": {"name": "an absorption spectrum, for the crystal as relaxed in r²SCAN+rVV10", "program": "dft"}, "notes": ["The remaining notes are on the crystal's structure and ground state.", "r²SCAN leaves the 4f electron of trivalent Ce at the Fermi level, which can make an insulator a metal. A partly filled 4f shell has several states in r²SCAN, and a calculation can end in one that is up to 0.1 eV per atom above the lowest.", "Beside the open 4f shell of trivalent Ce, Eu or Yb, the gap in r²SCAN+rVV10 usually opens at the 4f levels, and was 4 to 8 times too narrow in our tests on five oxides.", "With spin–orbit coupling a gap in r²SCAN+rVV10 is usually too narrow, so it needn't be nearer the real one than the gap without.", "r²SCAN+rVV10 can choose the wrong magnetic order, or give one to a crystal that really has none."], "caution": "The crystal's structure or ground state is in some doubt; see the notes after the results.", "structure": {"cell": {"a": 8.09, "c": 22.318}, "sites": [["Tl", "3a", 0, 0, 0], ["Tl", "9e", 0.5, 0, 0], ["Ce", "3b", 0, 0, 0.5], ["Y", "9d", 0.5, 0, 0.5], ["S", "6c", 0, 0, 0.2331], ["S", "18h", 0.1622, 0.8378, 0.0992]], "relaxed_in": "r²SCAN+rVV10", "starting_structure": "a calculated one from the Alexandria database"}, "ground_state": {"method": "r²SCAN+rVV10", "program": "dft", "energy_above_hull_meV_per_atom": 5, "magnetic_order": "ferromagnetic", "kind_of_order_is_decided_in_this_method": false}, "notes_on_the_results": {"notes": ["The electrons settled in another state when the spectrum was calculated.", "The remaining notes are on the crystal's structure and ground state.", "The magnetic order is undecided, since the lowest states are too close to rank with confidence. The spins lie 8.1 Å or more apart and hardly couple, so they would be paramagnetic at all but the lowest temperatures."]}, "run_times": {"this_calculation": ["r²SCAN+rVV10 single point with independent-particle optics (16 atoms, 100 k-points, 103 empty bands, k·p interpolation between the k-points, spin-polarised): 5.3 min on 16 vCPUs (Intel Xeon)."]}}